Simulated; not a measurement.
{"material": "amorphous Si₀.₇Hf₀.₃O₁.₇₁N₀.₁₉ on AlGaAs₂", "family": "amorphous insulators on silicon, germanium and other cubic channels", "design": {"channel": "AlGaAs2", "host": "Si", "guest": "Hf", "share": 0.3, "nitrogen": 0.1}, "what": "one periodic stack of amorphous Si₀.₇Hf₀.₃O₁.₇₁N₀.₁₉ and AlGaAs₂(001), with two interfaces", "formula": "Al24Ga24Hf15As40N10O97Si35", "method": "A stack is periodic, with two abrupt interfaces on AlGaAs₂(001), and has no native oxide, interlayer, hydrogen or fixed charge. Both of the channel's faces end in Al and Ga. The insulator has just enough extra anions to take the electrons of the faces' cut bonds. The channel is an unstrained, ordered cell of eight atoms, and not a random alloy. The insulator was melted and quenched between the faces by the learned potential PET-MAD, with every mass set to 25 u, under restraints that keep the channel whole, its back bonds free of anions, the anions apart and the film unpolarised. Then r²SCAN relaxed it for up to about eight steps at one k-point, with the channel's inner planes held, and lined up the two sides by the potentials at their atoms. The insulator's edges are medians over 6 cells of the glass alone, which PET-MAD quenched and r²SCAN relaxed. They are from PBE0 with 1/ε∞ of exact exchange, in one snapshot of PET-MAD's zero-point and 300 K vibrations. The channel's edges are HSE06's at r²SCAN's lattice, with the valence edge raised as spin–orbit coupling raises r²SCAN's. The code is our DFT code, but for the channel's lattice and spin–orbit shift and the glass's ε∞, which are VASP's.", "check_against_measurements": {"summary": "This method failed its check, against internal photoemission from one group on 12 channels and photoemission from seven groups on silicon. Between channels, a change in the insulator's conduction edge over the channel's valence edge was 0.68 eV off (root mean square), where 0.5 was allowed and predicting no change gives 0.70. A change of insulator was 0.69 eV off for electrons, against 0.64, and 0.87 for holes, against 0.92. Without silica, both were about twice as far off as predicting no change. Against internal photoemission, the conduction edges of insulators other than silica lay 0.5 eV too low on silicon, on average, and 0.5 eV too high on germanium. Barriers for holes were 0.7 eV too high on average, and Al₂O₃'s and HfO₂'s on silicon 0.9 to 2.3 eV too high. Nine of the alloy channels weren't compared, SiGe among them. The channel's gap, which the barrier for electrons subtracts, is unchecked, as are the density, the permittivity and the bonds.", "properties": {}}, "caveats": ["The potential feels no long-range field, and it sets where the ions near the interface end up, and so the interface's dipole. Melting eight pairs again in r²SCAN moved their mean barriers by up to 0.7 eV, and the standard errors leave that out.", "A stack has a gap if r²SCAN gives it over 0.3 eV at its one k-point. The others are averaged in, and the mean is unsound if they are the majority.", "By our own rule, a cell is partly crystallised if its cations' strongest Bragg peak is over half a perfect crystal's. Glassy ones have 0.15 to 0.4 of it, and some lie between.", "The hybrid's gaps of these glasses can miss those of real films by about 2 eV either way. Silica's is 9.9 eV against a measured 8.9 (Afanas'ev and Stesmans, 2000)."], "this_stack": {"electron_barrier_ev": 2.221, "hole_barrier_ev": 3.636, "r2scan_gap_at_one_k_point_ev": 1.794}, "mean_of_all_stacks": {"electron_barrier_ev": 2.108, "hole_barrier_ev": 3.747, "percent_with_a_gap": 100.0}, "partly_crystallised": false, "strongest_bragg_peak_of_the_cations": 0.322, "mean_atom_of_the_channel_faces": {"bonds_to_insulator_anions": 1.938, "bonds_to_insulator_cations": 0.125, "bonds_along_the_face": 0.0, "share_with_under_four_bonds": 0.125}, "largest_force_left_ev_angstrom": 0.12, "quench_ps": 13.8, "structure_from_learned_potential": {"lattice_angstrom": [[11.347, 0.0, 0.0], [0.0, 11.347, 0.0], [0.0, 0.0, 34.166]], "sites_fractional": [["Al", 0.0266, 0.0181, 0.4034], ["Ga", 0.2466, 0.2337, 0.4076], ["Al", 0.0467, 0.5314, 0.4303], ["Ga", 0.2431, 0.7359, 0.419], ["Al", 0.5228, 0.0055, 0.4102], ["Ga", 0.7145, 0.2376, 0.4095], ["Al", 0.5251, 0.5425, 0.4273], ["Ga", 0.7389, 0.7361, 0.4127], ["As", 0.1279, 0.3879, 0.3776], ["As", 0.383, 0.1179, 0.3698], ["As", 0.1368, 0.8689, 0.3708], ["As", 0.3858, 0.63, 0.3775], ["As", 0.6137, 0.3928, 0.3759], ["As", 0.8732, 0.1348, 0.3724], ["As", 0.6292, 0.868, 0.3704], ["As", 0.8897, 0.6178, 0.38], ["Al", 0.0047, 0.2607, 0.3334], ["Ga", 0.2526, 0.9981, 0.33], ["Al", 0.9995, 0.7465, 0.3335], ["Ga", 0.2568, 0.5044, 0.3347], ["Al", 0.5028, 0.2566, 0.332], ["Ga", 0.7533, 0.0024, 0.3315], ["Al", 0.4973, 0.7476, 0.3315], ["Ga", 0.7559, 0.5018, 0.3347], ["As", 0.1246, 0.125, 0.2906], ["As", 0.3754, 0.375, 0.2906], ["As", 0.1246, 0.625, 0.2906], ["As", 0.3754, 0.875, 0.2906], ["As", 0.6246, 0.125, 0.2906], ["As", 0.8754, 0.375, 0.2906], ["As", 0.6246, 0.625, 0.2906], ["As", 0.8754, 0.875, 0.2906], ["Al", 0.0, 0.0, 0.2491], ["Ga", 0.25, 0.25, 0.2491], ["Al", 0.0, 0.5, 0.2491], ["Ga", 0.25, 0.75, 0.2491], ["Al", 0.5, 0.0, 0.2491], ["Ga", 0.75, 0.25, 0.2491], ["Al", 0.5, 0.5, 0.2491], ["Ga", 0.75, 0.75, 0.2491], ["As", 0.1246, 0.375, 0.2076], ["As", 0.3754, 0.125, 0.2076], ["As", 0.1246, 0.875, 0.2076], ["As", 0.3754, 0.625, 0.2076], ["As", 0.6246, 0.375, 0.2076], ["As", 0.8754, 0.125, 0.2076], ["As", 0.6246, 0.875, 0.2076], ["As", 0.8754, 0.625, 0.2076], ["Al", 0.0, 0.25, 0.1661], ["Ga", 0.25, 0.0, 0.1661], ["Al", 0.0, 0.75, 0.1661], ["Ga", 0.25, 0.5, 0.1661], ["Al", 0.5, 0.25, 0.1661], ["Ga", 0.75, 0.0, 0.1661], ["Al", 0.5, 0.75, 0.1661], ["Ga", 0.75, 0.5, 0.1661], ["As", 0.1246, 0.125, 0.1245], ["As", 0.3754, 0.375, 0.1245], ["As", 0.1246, 0.625, 0.1245], ["As", 0.3754, 0.875, 0.1245], ["As", 0.6246, 0.125, 0.1245], ["As", 0.8754, 0.375, 0.1245], ["As", 0.6246, 0.625, 0.1245], ["As", 0.8754, 0.875, 0.1245], ["Al", 0.9986, 0.0055, 0.0818], ["Ga", 0.2379, 0.2548, 0.0832], ["Al", 0.9948, 0.4985, 0.0826], ["Ga", 0.2492, 0.752, 0.086], ["Al", 0.5021, 0.9991, 0.0827], ["Ga", 0.7573, 0.2513, 0.0807], ["Al", 0.5078, 0.4929, 0.0858], ["Ga", 0.7429, 0.7591, 0.0808], ["As", 0.1015, 0.3656, 0.0393], ["As", 0.3768, 0.1366, 0.0455], ["As", 0.1323, 0.8788, 0.0427], ["As", 0.3794, 0.6232, 0.0516], ["As", 0.6289, 0.3783, 0.04], ["As", 0.8792, 0.127, 0.0362], ["As", 0.6112, 0.8771, 0.0356], ["As", 0.8707, 0.6263, 0.0411], ["Al", 0.9898, 0.2385, 0.9822], ["Ga", 0.2893, 0.9828, 0.0085], ["Al", 0.0053, 0.7513, 0.0033], ["Ga", 0.2676, 0.4762, 0.018], ["Al", 0.4909, 0.2589, 0.0004], ["Ga", 0.7271, 0.0264, 0.9966], ["Al", 0.4737, 0.7278, 0.9983], ["Ga", 0.6956, 0.5563, 0.0058], ["N", 0.7342, 0.0406, 0.5166], ["Hf", 0.5875, 0.1198, 0.4852], ["O", 0.5124, 0.5707, 0.7174], ["O", 0.1216, 0.7983, 0.8519], ["Si", 0.6531, 0.0445, 0.7682], ["O", 0.9758, 0.8552, 0.7489], ["O", 0.3395, 0.7322, 0.9715], ["O", 0.6375, 0.6396, 0.4427], ["O", 0.1792, 0.0683, 0.5632], ["Si", 0.4832, 0.7128, 0.5555], ["O", 0.0729, 0.6677, 0.5376], ["O", 0.6556, 0.6321, 0.893], ["O", 0.0788, 0.2426, 0.8767], ["O", 0.8838, 0.2454, 0.9456], ["Si", 0.0368, 0.7927, 0.6259], ["N", 0.5927, 0.6396, 0.9743], ["O", 0.3264, 0.9522, 0.7805], ["Si", 0.8057, 0.156, 0.9192], ["O", 0.2546, 0.0369, 0.4883], ["O", 0.3204, 0.7888, 0.4664], ["O", 0.0946, 0.255, 0.6257], ["O", 0.0407, 0.9377, 0.9083], ["O", 0.2498, 0.3576, 0.9077], ["Si", 0.2563, 0.5117, 0.7965], ["N", 0.7839, 0.0263, 0.9439], ["O", 0.9624, 0.4464, 0.7208], ["O", 0.0941, 0.8843, 0.5958], ["O", 0.8994, 0.8373, 0.9822], ["O", 0.5939, 0.3343, 0.7095], ["Si", 0.171, 0.2393, 0.9126], ["Si", 0.0769, 0.4036, 0.5073], ["O", 0.9994, 0.4458, 0.4707], ["Si", 0.046, 0.4224, 0.7606], ["O", 0.7477, 0.2601, 0.6057], ["O", 0.9123, 0.4449, 0.6246], ["O", 0.4959, 0.0391, 0.529], ["Si", 0.6835, 0.2251, 0.6982], ["Si", 0.5999, 0.4768, 0.6978], ["Si", 0.8676, 0.1756, 0.7545], ["O", 0.3362, 0.9207, 0.8932], ["O", 0.8682, 0.7894, 0.5302], ["O", 0.3806, 0.6471, 0.5311], ["N", 0.1426, 0.6437, 0.4494], ["O", 0.1281, 0.485, 0.668], ["O", 0.9126, 0.1472, 0.7999], ["Si", 0.7549, 0.6871, 0.8647], ["O", 0.0614, 0.6689, 0.7147], ["Hf", 0.3677, 0.9207, 0.5027], ["O", 0.1374, 0.708, 0.6452], ["Si", 0.2883, 0.0403, 0.8722], ["Hf", 0.032, 0.9581, 0.7081], ["O", 0.5186, 0.1969, 0.5962], ["O", 0.3199, 0.2573, 0.4545], ["O", 0.959, 0.1145, 0.724], ["Si", 0.2293, 0.6633, 0.9527], ["Hf", 0.2188, 0.6693, 0.5044], ["O", 0.3857, 0.3787, 0.9962], ["Si", 0.649, 0.1624, 0.6138], ["O", 0.2064, 0.473, 0.5077], ["O", 0.2658, 0.1323, 0.907], ["O", 0.9443, 0.1652, 0.5594], ["O", 0.0213, 0.3942, 0.5514], ["O", 0.6649, 0.2798, 0.4622], ["O", 0.9124, 0.127, 0.4853], ["Hf", 0.3552, 0.3669, 0.4944], ["O", 0.2251, 0.669, 0.9056], ["Si", 0.5689, 0.1551, 0.9359], ["Hf", 0.6132, 0.9351, 0.555], ["N", 0.7261, 0.1347, 0.7378], ["O", 0.635, 0.1012, 0.426], ["O", 0.1788, 0.7696, 0.7721], ["N", 0.9908, 0.4312, 0.8082], ["O", 0.5157, 0.798, 0.9235], ["O", 0.0886, 0.2865, 0.7609], ["Si", 0.6589, 0.3547, 0.5035], ["O", 0.3917, 0.9496, 0.9699], ["O", 0.2514, 0.5243, 0.9647], ["O", 0.3179, 0.2821, 0.5537], ["O", 0.4449, 0.8531, 0.562], ["O", 0.6687, 0.0253, 0.6003], ["O", 0.0302, 0.9585, 0.5218], ["Hf", 0.011, 0.3656, 0.6585], ["O", 0.8537, 0.1251, 0.8751], ["Si", 0.0668, 0.9244, 0.8619], ["Si", 0.2762, 0.854, 0.7507], ["O", 0.6407, 0.8993, 0.7621], ["N", 0.7754, 0.2962, 0.5278], ["Si", 0.388, 0.6257, 0.7313], ["Si", 0.9565, 0.5657, 0.8266], ["O", 0.8346, 0.7681, 0.8924], ["Hf", 0.729, 0.6596, 0.5018], ["Hf", 0.0966, 0.2917, 0.8215], ["Hf", 0.8753, 0.9273, 0.4908], ["O", 0.2446, 0.6084, 0.8312], ["O", 0.9773, 0.6604, 0.7909], ["O", 0.165, 0.0207, 0.8486], ["O", 0.9955, 0.955, 0.4487], ["Hf", 0.1102, 0.227, 0.5688], ["O", 0.3794, 0.0887, 0.8395], ["O", 0.5876, 0.4922, 0.6518], ["O", 0.732, 0.5071, 0.7172], ["O", 0.3873, 0.7678, 0.7399], ["O", 0.4391, 0.4811, 0.4631], ["O", 0.1558, 0.5138, 0.7614], ["O", 0.8238, 0.5804, 0.8431], ["Hf", 0.0963, 0.096, 0.4804], ["O", 0.6826, 0.493, 0.5836], ["O", 0.2442, 0.3826, 0.8174], ["N", 0.6191, 0.7501, 0.5354], ["O", 0.6751, 0.2149, 0.9122], ["O", 0.4652, 0.417, 0.5898], ["O", 0.5126, 0.9043, 0.8254], ["N", 0.7226, 0.0164, 0.8142], ["O", 0.2878, 0.6124, 0.6981], ["O", 0.5186, 0.0898, 0.7771], ["Hf", 0.8871, 0.8888, 0.9293], ["Si", 0.4338, 0.0083, 0.8046], ["O", 0.0397, 0.5903, 0.8647], ["Si", 0.8412, 0.1642, 0.5251], ["O", 0.9446, 0.9482, 0.8383], ["O", 0.3704, 0.5504, 0.7717], ["O", 0.4738, 0.2616, 0.9444], ["Si", 0.8534, 0.0583, 0.833], ["O", 0.5067, 0.6426, 0.597], ["O", 0.4561, 0.5586, 0.9154], ["O", 0.1191, 0.2614, 0.5045], ["Si", 0.4571, 0.2909, 0.5667], ["Si", 0.8245, 0.4027, 0.7232], ["O", 0.7882, 0.7975, 0.4615], ["O", 0.8343, 0.3176, 0.7609], ["O", 0.485, 0.9833, 0.4594], ["O", 0.1033, 0.6947, 0.9707], ["O", 0.8547, 0.5761, 0.5419], ["O", 0.1194, 0.2235, 0.9565], ["O", 0.2263, 0.8449, 0.5339], ["N", 0.5239, 0.2942, 0.5197], ["Si", 0.1605, 0.6667, 0.8638], ["Si", 0.0474, 0.7329, 0.7571], ["O", 0.2015, 0.925, 0.7171], ["O", 0.6374, 0.1509, 0.6622], ["O", 0.9833, 0.8756, 0.6609], ["Hf", 0.3778, 0.4203, 0.9373], ["Si", 0.1541, 0.6185, 0.6816], ["Si", 0.5563, 0.6564, 0.9256], ["Si", 0.5601, 0.5122, 0.6053], ["Si", 0.9417, 0.6853, 0.5537], ["Hf", 0.826, 0.4034, 0.5749], ["O", 0.6674, 0.4941, 0.5006], ["O", 0.8109, 0.3021, 0.6882], ["O", 0.5983, 0.1395, 0.9836], ["O", 0.1206, 0.1301, 0.4233], ["Si", 0.1338, 0.9352, 0.5543], ["O", 0.5228, 0.035, 0.9162], ["O", 0.6989, 0.7661, 0.8296], ["Si", 0.6473, 0.8817, 0.8104], ["Si", 0.4398, 0.9201, 0.9261], ["O", 0.9425, 0.715, 0.6009]]}, "structure_after_r2scan": {"lattice_angstrom": [[11.347, 0.0, 0.0], [0.0, 11.347, 0.0], [0.0, 0.0, 34.166]], "sites_fractional": [["Al", 0.0238, 0.0172, 0.4037], ["Ga", 0.2427, 0.2302, 0.4079], ["Al", 0.045, 0.5277, 0.4296], ["Ga", 0.242, 0.7348, 0.4181], ["Al", 0.5208, 0.0038, 0.4094], ["Ga", 0.7136, 0.2364, 0.4101], ["Al", 0.5232, 0.5386, 0.4262], ["Ga", 0.7361, 0.7339, 0.412], ["As", 0.1271, 0.3855, 0.3773], ["As", 0.3804, 0.1171, 0.37], ["As", 0.1358, 0.8689, 0.3711], ["As", 0.3842, 0.6284, 0.377], ["As", 0.6138, 0.3908, 0.3757], ["As", 0.8712, 0.134, 0.3727], ["As", 0.6283, 0.8666, 0.37], ["As", 0.8882, 0.6173, 0.3799], ["Al", 0.0037, 0.2592, 0.3334], ["Ga", 0.2514, 0.997, 0.3299], ["Al", 0.9989, 0.7466, 0.3336], ["Ga", 0.2559, 0.5033, 0.3345], ["Al", 0.5015, 0.2552, 0.3322], ["Ga", 0.7524, 0.0017, 0.3314], ["Al", 0.4961, 0.7465, 0.3313], ["Ga", 0.7554, 0.5017, 0.3346], ["As", 0.1246, 0.125, 0.2906], ["As", 0.3754, 0.375, 0.2906], ["As", 0.1246, 0.625, 0.2906], ["As", 0.3754, 0.875, 0.2906], ["As", 0.6246, 0.125, 0.2906], ["As", 0.8754, 0.375, 0.2906], ["As", 0.6246, 0.625, 0.2906], ["As", 0.8754, 0.875, 0.2906], ["Al", 0.0, 0.0, 0.2491], ["Ga", 0.25, 0.25, 0.2491], ["Al", 0.0, 0.5, 0.2491], ["Ga", 0.25, 0.75, 0.2491], ["Al", 0.5, 0.0, 0.2491], ["Ga", 0.75, 0.25, 0.2491], ["Al", 0.5, 0.5, 0.2491], ["Ga", 0.75, 0.75, 0.2491], ["As", 0.1246, 0.375, 0.2076], ["As", 0.3754, 0.125, 0.2076], ["As", 0.1246, 0.875, 0.2076], ["As", 0.3754, 0.625, 0.2076], ["As", 0.6246, 0.375, 0.2076], ["As", 0.8754, 0.125, 0.2076], ["As", 0.6246, 0.875, 0.2076], ["As", 0.8754, 0.625, 0.2076], ["Al", 0.0, 0.25, 0.1661], ["Ga", 0.25, 0.0, 0.1661], ["Al", 0.0, 0.75, 0.1661], ["Ga", 0.25, 0.5, 0.1661], ["Al", 0.5, 0.25, 0.1661], ["Ga", 0.75, 0.0, 0.1661], ["Al", 0.5, 0.75, 0.1661], ["Ga", 0.75, 0.5, 0.1661], ["As", 0.1246, 0.125, 0.1245], ["As", 0.3754, 0.375, 0.1245], ["As", 0.1246, 0.625, 0.1245], ["As", 0.3754, 0.875, 0.1245], ["As", 0.6246, 0.125, 0.1245], ["As", 0.8754, 0.375, 0.1245], ["As", 0.6246, 0.625, 0.1245], ["As", 0.8754, 0.875, 0.1245], ["Al", 0.9983, 0.0047, 0.0815], ["Ga", 0.2387, 0.2534, 0.0831], ["Al", 0.9954, 0.4971, 0.0823], ["Ga", 0.2484, 0.7525, 0.0858], ["Al", 0.5018, 0.9984, 0.0823], ["Ga", 0.7567, 0.2508, 0.0811], ["Al", 0.5072, 0.493, 0.0854], ["Ga", 0.7429, 0.7579, 0.0808], ["As", 0.1, 0.3616, 0.0382], ["As", 0.3752, 0.1343, 0.0445], ["As", 0.1294, 0.8766, 0.0416], ["As", 0.3767, 0.6216, 0.0507], ["As", 0.6274, 0.3757, 0.0393], ["As", 0.8772, 0.1259, 0.0357], ["As", 0.609, 0.8735, 0.0348], ["As", 0.8693, 0.6237, 0.0408], ["Al", 0.987, 0.2351, 0.9814], ["Ga", 0.2844, 0.9832, 0.007], ["Al", 0.0029, 0.7475, 0.0025], ["Ga", 0.2662, 0.4727, 0.0174], ["Al", 0.4886, 0.2562, 0.9993], ["Ga", 0.7241, 0.0247, 0.9965], ["Al", 0.4714, 0.7237, 0.9974], ["Ga", 0.694, 0.5531, 0.005], ["N", 0.7301, 0.0382, 0.5166], ["Hf", 0.5848, 0.1167, 0.4847], ["O", 0.5077, 0.5684, 0.7178], ["O", 0.1189, 0.7936, 0.8507], ["Si", 0.6516, 0.0414, 0.767], ["O", 0.9706, 0.8508, 0.7478], ["O", 0.3381, 0.7292, 0.9701], ["O", 0.6367, 0.6349, 0.4415], ["O", 0.174, 0.0654, 0.5601], ["Si", 0.4798, 0.7105, 0.5551], ["O", 0.0677, 0.6643, 0.5355], ["O", 0.6503, 0.6303, 0.8913], ["O", 0.076, 0.2362, 0.8761], ["O", 0.8817, 0.2439, 0.9442], ["Si", 0.0368, 0.7879, 0.6256], ["N", 0.5907, 0.6362, 0.9731], ["O", 0.3238, 0.9526, 0.7783], ["Si", 0.8031, 0.1527, 0.9189], ["O", 0.2532, 0.0287, 0.4854], ["O", 0.321, 0.7833, 0.4652], ["O", 0.0883, 0.2492, 0.6259], ["O", 0.037, 0.9333, 0.907], ["O", 0.2451, 0.353, 0.9076], ["Si", 0.2506, 0.5036, 0.7967], ["N", 0.782, 0.0239, 0.9436], ["O", 0.9554, 0.4483, 0.7217], ["O", 0.0986, 0.8784, 0.5957], ["O", 0.8953, 0.8265, 0.9794], ["O", 0.5905, 0.333, 0.7095], ["Si", 0.1684, 0.2336, 0.9123], ["Si", 0.0746, 0.3989, 0.5065], ["O", 0.9979, 0.4413, 0.4698], ["Si", 0.0394, 0.4208, 0.7609], ["O", 0.7425, 0.2579, 0.605], ["O", 0.9129, 0.4385, 0.624], ["O", 0.4931, 0.0349, 0.528], ["Si", 0.6805, 0.224, 0.6983], ["Si", 0.5951, 0.4756, 0.6981], ["Si", 0.866, 0.1754, 0.7545], ["O", 0.3357, 0.9167, 0.8916], ["O", 0.8622, 0.7833, 0.529], ["O", 0.3777, 0.6447, 0.5304], ["N", 0.1422, 0.6399, 0.4477], ["O", 0.1216, 0.4784, 0.6692], ["O", 0.9104, 0.1479, 0.8001], ["Si", 0.748, 0.6851, 0.8627], ["O", 0.0587, 0.6659, 0.7148], ["Hf", 0.3666, 0.9149, 0.5016], ["O", 0.1339, 0.6996, 0.6447], ["Si", 0.2874, 0.0361, 0.871], ["Hf", 0.0274, 0.9541, 0.7077], ["O", 0.513, 0.1947, 0.5965], ["O", 0.3191, 0.2569, 0.4541], ["O", 0.9551, 0.1114, 0.7237], ["Si", 0.2272, 0.6597, 0.9523], ["Hf", 0.2158, 0.6652, 0.5034], ["O", 0.3851, 0.3763, 0.995], ["Si", 0.6439, 0.1612, 0.614], ["O", 0.2033, 0.4699, 0.5067], ["O", 0.2644, 0.1286, 0.9054], ["O", 0.9418, 0.1612, 0.5589], ["O", 0.02, 0.3898, 0.5508], ["O", 0.6605, 0.2777, 0.4622], ["O", 0.9091, 0.1222, 0.4851], ["Hf", 0.3537, 0.3656, 0.4941], ["O", 0.2228, 0.666, 0.905], ["Si", 0.5661, 0.1519, 0.9349], ["Hf", 0.609, 0.9335, 0.5552], ["N", 0.725, 0.1327, 0.737], ["O", 0.6326, 0.0999, 0.4251], ["O", 0.1743, 0.7676, 0.7722], ["N", 0.9849, 0.4281, 0.8082], ["O", 0.5126, 0.7946, 0.9223], ["O", 0.0763, 0.2833, 0.76], ["Si", 0.6563, 0.3523, 0.5038], ["O", 0.3871, 0.9483, 0.9685], ["O", 0.2488, 0.5208, 0.9638], ["O", 0.3141, 0.2798, 0.5538], ["O", 0.4418, 0.8502, 0.5621], ["O", 0.6651, 0.0248, 0.6001], ["O", 0.0263, 0.9502, 0.5218], ["Hf", 0.0056, 0.3584, 0.6594], ["O", 0.8501, 0.1189, 0.8745], ["Si", 0.0653, 0.9202, 0.8609], ["Si", 0.2713, 0.8508, 0.7504], ["O", 0.6385, 0.8969, 0.7596], ["N", 0.7753, 0.2949, 0.527], ["Si", 0.3822, 0.6207, 0.7319], ["Si", 0.9517, 0.5624, 0.8269], ["O", 0.8258, 0.7741, 0.8883], ["Hf", 0.7248, 0.658, 0.5011], ["Hf", 0.0857, 0.284, 0.821], ["Hf", 0.8722, 0.924, 0.4903], ["O", 0.2381, 0.6006, 0.831], ["O", 0.9737, 0.6557, 0.7905], ["O", 0.1645, 0.0154, 0.8473], ["O", 0.9931, 0.9511, 0.4484], ["Hf", 0.1066, 0.2249, 0.569], ["O", 0.3778, 0.0853, 0.8381], ["O", 0.5801, 0.4903, 0.652], ["O", 0.7274, 0.5067, 0.7164], ["O", 0.3811, 0.763, 0.7397], ["O", 0.4358, 0.4783, 0.462], ["O", 0.1511, 0.5089, 0.7611], ["O", 0.8186, 0.5773, 0.8425], ["Hf", 0.0945, 0.0901, 0.4814], ["O", 0.6806, 0.4915, 0.5844], ["O", 0.2354, 0.373, 0.816], ["N", 0.6131, 0.7488, 0.5335], ["O", 0.6729, 0.2107, 0.9109], ["O", 0.463, 0.4161, 0.5889], ["O", 0.5101, 0.9, 0.8226], ["N", 0.7232, 0.0094, 0.8121], ["O", 0.2842, 0.6064, 0.6979], ["O", 0.5173, 0.0872, 0.7756], ["Hf", 0.8823, 0.8856, 0.9279], ["Si", 0.4317, 0.0059, 0.8031], ["O", 0.0342, 0.5883, 0.8649], ["Si", 0.8378, 0.1606, 0.525], ["O", 0.946, 0.9464, 0.8359], ["O", 0.3646, 0.5432, 0.7717], ["O", 0.4708, 0.2587, 0.9425], ["Si", 0.8515, 0.0537, 0.8324], ["O", 0.5047, 0.6412, 0.5966], ["O", 0.4533, 0.5543, 0.9142], ["O", 0.1166, 0.2574, 0.5038], ["Si", 0.4532, 0.289, 0.5668], ["Si", 0.8192, 0.4026, 0.7236], ["O", 0.7838, 0.7971, 0.4606], ["O", 0.8263, 0.3161, 0.7609], ["O", 0.4846, 0.9795, 0.4585], ["O", 0.1009, 0.6918, 0.9695], ["O", 0.8514, 0.5711, 0.542], ["O", 0.116, 0.2133, 0.9556], ["O", 0.2238, 0.8407, 0.5325], ["N", 0.5214, 0.2911, 0.52], ["Si", 0.1564, 0.6624, 0.8638], ["Si", 0.0434, 0.7296, 0.7572], ["O", 0.1955, 0.9188, 0.7162], ["O", 0.633, 0.1507, 0.6623], ["O", 0.9826, 0.8721, 0.6599], ["Hf", 0.3745, 0.417, 0.9367], ["Si", 0.1499, 0.6121, 0.682], ["Si", 0.5528, 0.6529, 0.9248], ["Si", 0.557, 0.5107, 0.6054], ["Si", 0.9378, 0.6813, 0.5529], ["Hf", 0.8232, 0.4015, 0.5747], ["O", 0.6638, 0.492, 0.5007], ["O", 0.8081, 0.3017, 0.6883], ["O", 0.5954, 0.1378, 0.9824], ["O", 0.1163, 0.1291, 0.424], ["Si", 0.1318, 0.9297, 0.5536], ["O", 0.5213, 0.0311, 0.915], ["O", 0.6921, 0.7568, 0.8258], ["Si", 0.6447, 0.8757, 0.8077], ["Si", 0.4372, 0.9168, 0.9254], ["O", 0.9411, 0.714, 0.5997]]}, "definitions": "The barrier for holes is the channel's valence edge less the insulator's, and that for electrons is the insulator's conduction edge less the channel's. By our own rule, the glass's valence edge passes over one filled level for every 20 anions, which in oxides usually puts it 0.2 to 0.7 eV under the highest, and with nitrogen can put it further. Its conduction edge passes over up to as many empty levels that are spread over fewer than ten atoms.", "run_times": ["r²SCAN and HSE06 on the channel's crystal in our DFT code (8 atoms): 41 s on 16 vCPUs (AMD EPYC).", "melt, quench and vibrations of the glass with PET-MAD, 6 runs (116 atoms): 943 to 2,788 s each on 4 vCPUs (AMD EPYC, Intel Xeon).", "r²SCAN relaxation of the glass in our DFT code, 6 runs (116 atoms): 164 to 532 s each on 16 vCPUs (AMD EPYC, Intel Xeon).", "levels of the glass in our DFT code, once with HSE06 and twice with dielectric-dependent PBE0, 6 runs (116 atoms): 365 to 622 s each on 16 vCPUs (AMD EPYC, Intel Xeon).", "melt and quench of the insulator on the channel with PET-MAD, 10 runs (245 atoms): 587 to 1,393 s each on 16 vCPUs (AMD EPYC, Intel Xeon).", "r²SCAN relaxation of the stack in our DFT code, 10 runs (245 atoms): 285 to 604 s each on 16 vCPUs (Intel Xeon)."]}